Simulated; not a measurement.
{"formula": "Y4N2Se2S", "space_group": "C2/m", "property": "lattice thermal conductivity", "of": {"temperature_K": 300}, "method": {"name": "the phonons' Boltzmann equation with three-phonon, four-phonon and isotope scattering, and wave-like tunnelling between branches, on forces from r²SCAN", "program": "The DFT code, phono3py 4.13 and FourPhonon 1.3, with our own scripts for the force constants", "known_error": "In our test of r²SCAN near 300 K on 44 crystals that are bonded in three dimensions, it lay typically 13% above single crystals' measured values and 50% above polycrystals', and one in ten was off by a factor of 2."}, "notes": ["The crystal is taken as perfectly ordered, and any mixing of its elements on one kind of site, as in a solid solution, would usually lower the conductivity, and greatly if their masses differ widely.", "The conductivity is a mean over directions, for the perfect lattice as it is at 0 K, whether or not that survives to this temperature.", "The force constants were fitted to the forces in 158 randomly displaced supercells, with Born charges found by perturbation theory with r²SCAN.", "The strongest bonds set the cubic forces' share, which says little of a loosely held atom.", "The carriers' medians are weighted by the heat that each mode carries, and that of the free path needn't be the product of the other two. These medians follow whichever modes still carry the heat, so more scattering can raise them.", "Branches are counted from the lowest at each wavevector.", "The phonons' mesh has 1,050 wavevectors, and a listed mode's share of the heat is that of all its equivalent wavevectors together. The modes nearest Γ also stand for the longer waves that the mesh misses, so their shares, and those of the lowest frequencies, depend on the mesh.", "Tunnelling between branches is in the conductivity, and is left out of the shares of the heat and of the medians.", "The grains' walls are taken to scatter every phonon. The values by axis within one grain include tunnelling.", "An element's sites are numbered in the order in which the structure lists them.", "Wavevectors q are in the reciprocal axes of the conventional cell.", "The remaining notes are on the crystal's structure and ground state.", "The gap in r²SCAN is typically 20 to 30% too narrow, by our tests."], "structure": {"cell": {"a": 13.254, "b": 3.905, "c": 10.077, "beta": 129.8}, "sites": [["Y", "4i", 0.241, 0, 0.3561], ["Y", "4i", 0.4415, 0, 0.1438], ["N", "4i", 0.3531, 0, 0.6403], ["Se", "4i", 0.165, 0, 0.7725], ["S", "2a", 0, 0, 0]], "relaxed_in": "r²SCAN", "starting_structure": "a calculated one, made by putting other elements into a structure from the Materials Project or the Crystallography Open Database and relaxing it with the learned potential PET-OMat"}, "values": {"conductivity_W_per_m_K": 6.3, "conductivity_by_axis_W_per_m_K": {"a": 5.7, "b": 8.6, "c": 5.4}, "principal_conductivities_W_per_m_K": [4.4, 5.8, 8.6], "isotopically_pure_conductivity_W_per_m_K": 6.4, "conductivity_in_100_nm_grains_W_per_m_K": 4.1, "conductivity_by_axis_within_one_100_nm_grain_W_per_m_K": {"a": 3.5, "b": 6.0, "c": 3.1}, "frequency_below_which_heat_is_carried_in_100_nm_grains_cm-1": {"50%": 86, "90%": 199}, "percent_of_heat_by_the_lowest_three_branches_in_100_nm_grains": 51, "lattice_thermal_diffusivity_mm2_per_s": 3.9, "isochoric_heat_capacity_MJ_per_m3_K": 1.63, "heat_carriers": {"median_free_path_nm": 35, "median_speed_km_per_s": 2.6, "median_lifetime_ps": 12, "percent_of_heat_capacity_that_carries_half_the_heat": 1.7}, "frequency_below_which_heat_is_carried_cm-1": {"50%": 60, "90%": 158}, "percent_of_heat_by_frequency_cm-1": {"0 to 25": 15, "25 to 50": 26, "50 to 75": 19, "75 to 100": 11, "100 to 125": 12, "125 to 150": 6, "150 to 175": 3, "175 to 200": 2, "200 to 225": 1, "225 to 250": 0, "over 250": 5}, "percent_of_heat_by_branch": {"1": 24, "2": 24, "3": 19, "4": 4, "5": 3, "6": 4, "7 to 27": 23}, "modes_that_carry_the_most_heat": [{"branch": 2, "at": "q = (1/5, 1/15, −1/7)", "equivalent_wavevectors": 4, "frequency_cm-1": 24, "speed_km_per_s": 3.0, "lifetime_ps": 220, "percent_of_heat": 3.9}, {"branch": 1, "at": "q = (1/5, 0, −1/7)", "equivalent_wavevectors": 2, "frequency_cm-1": 13, "speed_km_per_s": 2.8, "lifetime_ps": 260, "percent_of_heat": 2.1}, {"branch": 1, "at": "q = (0, 1/15, 0)", "equivalent_wavevectors": 2, "frequency_cm-1": 17, "speed_km_per_s": 3.0, "lifetime_ps": 180, "percent_of_heat": 2.0}, {"branch": 3, "at": "q = (1/5, 0, −1/7)", "equivalent_wavevectors": 2, "frequency_cm-1": 30, "speed_km_per_s": 5.5, "lifetime_ps": 61, "percent_of_heat": 1.9}, {"branch": 1, "at": "q = (1/5, 1/15, −1/7)", "equivalent_wavevectors": 4, "frequency_cm-1": 22, "speed_km_per_s": 2.8, "lifetime_ps": 100, "percent_of_heat": 1.6}, {"branch": 3, "at": "q = (0, 1/15, 0)", "equivalent_wavevectors": 2, "frequency_cm-1": 33, "speed_km_per_s": 5.7, "lifetime_ps": 38, "percent_of_heat": 1.5}, {"branch": 3, "at": "q = (0, 0, 1/7)", "equivalent_wavevectors": 2, "frequency_cm-1": 31, "speed_km_per_s": 4.9, "lifetime_ps": 46, "percent_of_heat": 1.3}, {"branch": 3, "at": "q = (1/5, 1/15, 0)", "equivalent_wavevectors": 4, "frequency_cm-1": 45, "speed_km_per_s": 5.2, "lifetime_ps": 23, "percent_of_heat": 1.3}], "heat_capacity_weighted_anharmonic_linewidth_percent_of_frequency": 1.1, "cubic_forces_at_classical_thermal_displacements_percent_of_harmonic": 15, "four_phonon_percent_of_heat_carrying_phonons_scattering": 8, "tunnelling_percent_of_conductivity": 2}, "ground_state": {"method": "r²SCAN", "program": "dft", "energy_above_hull_meV_per_atom": 0, "magnetic_order": "none"}, "notes_on_the_results": {"notes": ["The direction of the lowest principal value lies 18° from the normal to a and b.", "The conductivity would be 9% higher without four-phonon scattering, and 1% lower in the relaxation-time approximation.", "Our own correction for the longest sound waves, which phono3py's mesh samples poorly, gives 10% of the conductivity.", "By the fitted force constants, the lowest optical mode at Γ is 85 cm⁻¹, with 68% of its kinetic energy on Se and 28% on Y (21% on Y1); and the lowest mode of the waves that double the cell, at q = (0, 0, 1/2), is 45 cm⁻¹, moving the atoms mostly along a, with 57% of its kinetic energy on Y (36% on Y2 and 21% on Y1) and 31% on Se. A mode can be low because its atoms are heavy, so these shares needn't show which atom is held most loosely.", "A separate calculation of its harmonic spectrum, by frozen waves, found no imaginary mode at its own wavevectors."]}, "run_times": {"this_property": ["Drawing of randomly displaced supercells: 1 s on 4 vCPUs (AMD EPYC).", "r²SCAN single point, 96 runs: from 6 s (36 atoms, 10 k-points) to 26 s (45 atoms, 3×3×3 k-mesh) on 16 vCPUs (AMD EPYC), summing to 18 min.", "r²SCAN single point, 66 runs: from 15 s (27 atoms, 2×2×2 k-mesh) to 28 s (36 atoms, 2×2×2 k-mesh) on 4 vCPUs (AMD EPYC), summing to 24 min.", "r²SCAN DFPT permittivity and Born charges with their ground state (9 atoms, 81 k-points, further k-points of its own for the field's response): 17 s on 16 vCPUs (AMD EPYC).", "phono3py and FourPhonon, phonon Boltzmann transport with three-phonon scattering and randomly sampled four-phonon processes, after a fit of force constants to given forces (9 atoms, 1,050 three-phonon q-points): 4.4 min on 16 vCPUs (AMD EPYC).", "Together these used 7.5 vCPU-hours."]}}